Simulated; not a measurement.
{"formula": "SrLaAsSe", "space_group": "R3m", "property": "core-level binding energy in X-ray photoemission", "of": {"line": "Sr 3d5/2"}, "method": {"name": "HSE06 without the valence electrons' spin–orbit coupling, with a core electron taken out of one atom in a supercell of 48 atoms, and the valence electrons relaxed (ΔSCF)", "program": "dft", "known_error": "In our tests without moments, this calculation in HSE06 put 15 measured lines of elements past Ti too low by 0.4 to 2.8 eV, so only differences between one element's crystals should be set against measurements."}, "notes": ["The hole leaves the supercell charged. The DFT code adds 0.24 eV for its periodic images, with the electrons' permittivity of 7.0 to 8.1 that it gives in r²SCAN.", "Counted from the valence band's top, an energy tells as much of that top as of the atom's charge, and a spectrum that is counted from the Fermi level would lie higher.", "The energies are the calculation's own, with no measured line to set their scale. In the supercell, the DFT code's search for a lower state of the electrons was off. Satellites, vibrations and surfaces are left out.", "The remaining notes are on the crystal's structure and ground state.", "The gap in r²SCAN+rVV10 is typically 20 to 30% too narrow, by our tests."], "structure": {"cell": {"a": 4.402, "c": 21.583}, "sites": [["Sr", "3a", 0, 0, 0], ["La", "3a", 0, 0, 0.4933], ["As", "3a", 0, 0, 0.753], ["Se", "3a", 0, 0, 0.2456]], "relaxed_in": "r²SCAN+rVV10", "starting_structure": "a calculated one from the Alexandria database"}, "values": {"binding_energy_from_the_valence_band_top_eV": 131.45, "counted_from": "the valence band's top"}, "ground_state": {"method": "r²SCAN+rVV10", "program": "dft", "energy_above_hull_meV_per_atom": 65, "magnetic_order": "none"}, "notes_on_the_results": {"notes": ["The same calculation in plain r²SCAN gives 133.03 eV. Part of that difference is the core's own, and alike in all of the element's crystals."]}, "run_times": {"this_property": ["HSE06 single point (4 atoms, 96 k-points): 18 s on 16 vCPUs (Intel Xeon).", "r²SCAN DFPT permittivity and Born charges with their ground state (4 atoms, 256 k-points, further k-points of its own for the field's response): 61 s on 4 vCPUs (AMD EPYC).", "pydefect, image-charge correction: 3 s on 4 vCPUs (AMD EPYC).", "HSE06 ΔSCF core-level binding energy from a ground state and a spin-polarised core-hole run (48 atoms, 8 k-points): 99 min on 32 vCPUs (Intel Xeon).", "r²SCAN+rVV10 single point (4 atoms, 96 k-points): 15 s on 4 vCPUs (Intel Xeon).", "r²SCAN single point (4 atoms, 96 k-points): 9 s on 4 vCPUs (AMD EPYC).", "r²SCAN ΔSCF core-level binding energy from a ground state and a spin-polarised core-hole run (48 atoms, 8 k-points): 4.3 min on 16 vCPUs (Intel Xeon).", "Together these used 54 vCPU-hours."]}}